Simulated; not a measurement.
{"formula": "LaOBr", "space_group": "P4/nmm", "property": "orbital make-up of the electronic states", "method": {"name": "r²SCAN, with Löwdin's projections of the states", "program": "our DFT code", "known_error": "In our tests on 61 crystals, our DFT code and VASP agreed within 0.05 eV on a centre and 1 point on a share nine times in ten, but another choice of orbitals often changes a share by 10 to 60% of itself, and typically moves a centre by 0.1 eV, or by 0.3 for an early metal's d and 0.7 for a metal's p."}, "notes": ["Our DFT code projects the states on free atoms' orbitals, made orthogonal by Löwdin's method, and our own script averages over energy, so counts and shares are approximate.", "A shell's centre is the mean energy of the middle 80% of its filled states, over all its element's atoms, and its marks are the means around their 10% and 90% points. Its count includes its share of the bonds, so a formally empty shell has one too.", "What a shell has below the lowest energy that is counted, as in the 2s bands of N, O and F, is left out, so its count can be short.", "Energies are from the valence-band top, and states are counted down to −12 eV. A shell may have gaps between its marks, so its centre is a mean and needn't be a level. Weight in a distant band can pull a mark far out, and the centre too.", "The shares of the highest filled and the lowest empty state are means over any states that are degenerate with them. Those within 0.3 eV can differ, since a flatter band nearby can outweigh that state.", "The rest of the states lies in shells that aren't named, such as most elements' outer s, or in no orbital, as between the atoms. Most metals' empty p shells aren't projected on, so their neighbours' counts and shares take in part of that weight.", "The d shell of La is wide enough to take in part of the neighbours' states, so its weight in the filled states can be too high.", "The f shell of La is empty in the free atom, so its count is mixed in from other states, and its weight in the filled states depends much on the projection.", "r²SCAN puts the empty f levels of La too low, so their share of the lowest empty states can be too high.", "These states are calculated without spin–orbit coupling, which would split Br 4p.", "The remaining notes are on the crystal's structure and ground state.", "The gap in r²SCAN is typically 20 to 30% too narrow, by our tests."], "structure": {"origin_choice": 2, "cell": {"a": 4.142, "c": 7.647}, "sites": [["La", "2c", 0.25, 0.25, 0.1572], ["O", "2a", 0.75, 0.25, 0], ["Br", "2c", 0.25, 0.25, 0.6427]], "relaxed_in": "r²SCAN", "starting_structure": "a measured one from the Crystallography Open Database"}, "values": {"filled_shells": {"La 5d": {"electrons_per_atom": 1.2, "centre_eV": -2.0, "lower_mark_eV": -2.8, "upper_mark_eV": -1.0}, "La 4f": {"electrons_per_atom": 0.2, "centre_eV": -1.12, "lower_mark_eV": -2.2, "upper_mark_eV": -0.4}, "O 2p": {"electrons_per_atom": 4.7, "centre_eV": -1.46, "lower_mark_eV": -2.5, "upper_mark_eV": -0.5}, "Br 4p": {"electrons_per_atom": 5.4, "centre_eV": -1.42, "lower_mark_eV": -2.7, "upper_mark_eV": -0.4}}, "shares_within_0.3_eV_of_the_valence_band_top_percent": {"Br 4p": 61, "O 2p": 33, "La 4f": 2, "La 5d": 1, "the rest": 2}, "shares_within_0.3_eV_of_the_conduction_band_bottom_percent": {"La 4f": 54, "La 5d": 37, "the rest": 8}, "shares_of_the_highest_filled_state_percent": {"Br 4p": 62, "O 2p": 35, "La 4f": 1, "the rest": 2}, "shares_of_the_lowest_empty_state_percent": {"La 4f": 46, "La 5d": 43, "the rest": 11}}, "ground_state": {"method": "r²SCAN", "program": "our DFT code", "energy_above_hull_meV_per_atom": 0, "magnetic_order": "none"}, "run_times": {"this_property": ["Our DFT code, r²SCAN single point with density of states (6 atoms, 144 k-points, 1,568-point k-mesh for the density of states): 19 s on 4 vCPUs (AMD EPYC)."]}}